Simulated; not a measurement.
{"formula": "Mg5CuAu6", "space_group": "Immm", "property": "electric field gradients and quadrupole couplings", "method": {"name": "r²SCAN", "program": "dft", "known_error": "These runs use's own PAW data, which differ from the ground state's."}, "notes": ["The gradients are for atoms at rest. Vzz is the tensor's principal value of largest size. A coupling is the size of eQVzz/h, for the isotope's tabulated quadrupole moment Q (Stone, IAEA, INDC(NDS)-0833, 2021). A site's number counts its element's sites in the structure's order.", "Spin–orbit coupling is left out, which can move the gradients at and beside Au. In our tests it moved some heavy elements' by next to nothing, and Bi's in Bi₂Se₃ by over half."], "caution": "Some of these results are doubtful; see the notes after them.", "values": {"sites": {"Mg1": {"Vzz_1e21_V_per_m2": -0.28, "asymmetry": 0.56, "isotope": "25Mg", "quadrupole_coupling_size_MHz": 1.34, "highest_NQR_line_MHz": 0.381}, "Mg2": {"Vzz_1e21_V_per_m2": 0.14, "asymmetry": 0.77, "isotope": "25Mg", "quadrupole_coupling_size_MHz": 0.667, "highest_NQR_line_MHz": 0.183}, "Mg3": {"Vzz_1e21_V_per_m2": -0.04, "asymmetry": 0.64, "isotope": "25Mg", "quadrupole_coupling_size_MHz": 0.21, "highest_NQR_line_MHz": 0.059}, "Cu": {"Vzz_1e21_V_per_m2": null}, "Au1": {"Vzz_1e21_V_per_m2": -6.27, "asymmetry": 0.45, "Vzz_axis": "along a", "isotope": "197Au", "quadrupole_coupling_size_MHz": 82.9, "highest_NQR_line_MHz": 42.9}, "Au2": {"Vzz_1e21_V_per_m2": -5.51, "asymmetry": 0.41, "Vzz_axis": "at 13° to its shortest bond (to Cu)", "isotope": "197Au", "quadrupole_coupling_size_MHz": 72.9, "highest_NQR_line_MHz": 37.5}}}, "structure": {"cell": {"a": 4.576, "b": 6.473, "c": 13.708}, "sites": [["Mg", "2a", 0, 0, 0], ["Mg", "4i", 0, 0, 0.329], ["Mg", "4j", 0.5, 0, 0.1659], ["Cu", "2d", 0.5, 0, 0.5], ["Au", "4h", 0, 0.2381, 0.5], ["Au", "8l", 0, 0.2571, 0.1613]], "relaxed_in": "r²SCAN", "starting_structure": "a calculated one from the Alexandria database"}, "ground_state": {"method": "r²SCAN", "program": "dft", "energy_above_hull_meV_per_atom": 12, "magnetic_order": "none"}, "notes_on_the_results": {"notes": ["In 10²¹ V/m², Vzz comes out as +0.22 (asymmetry 0.62) at Cu. That isn't given as a value, since it changes much with the k-points.", "At Au1, a coarser mesh of k-points changes the gradient by 8%.", "At Au2, a coarser mesh of k-points changes the gradient by 16%.", "By Löwdin's projections in the DFT code, Au1's d orbitals hold 9.82 electrons, and dxy + dx²−y² − (dxz + dyz)/2 − dz² is 0.00, with z along the axis of Vzz; Au2's d orbitals hold 9.83 electrons, and dxy + dx²−y² − (dxz + dyz)/2 − dz² is 0.00, with z along the axis of Vzz. These counts move charge from anions to cations, so they compare only between sites with like neighbours, and to about 0.03 electron. A positive imbalance makes Vzz more positive, but uneven p orbitals, which aren't counted, often outweigh it.", "The gradient at Au1 and Au2 is less sure than the known error says. Those of linear gold(I) were 11 to 38% too small, and those of square-planar gold(III) up to 1.9 mm/s off, most of all where the measured one is near zero.", "At Mg1, Mg2 and Mg3, a coarser mesh of k-points may change the gradient by up to a quarter, or by 0.04 × 10²¹ V/m² where it is small."]}, "run_times": {"this_property": ["r²SCAN single point with electric field gradients (12 atoms, 960 k-points): 1.9 min on 4 vCPUs (Intel Xeon).", "r²SCAN single point with electric field gradients on a coarser k-mesh as a check (12 atoms, 480 k-points): 90 s on 4 vCPUs (Intel Xeon).", "r²SCAN single point (12 atoms, 480 k-points): 18 s on 16 vCPUs (AMD EPYC).", "Together these used 19 vCPU-minutes."]}}